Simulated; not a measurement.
{"formula": "HoFe2Ge2", "space_group": "I4/mmm", "property": "surface energy and work function", "of": {"face": "(1 0 1)", "termination": "half a plane of Ho, with Fe at 0.92 Å beneath it as cut"}, "method": {"name": "r²SCAN on a slab", "program": "our DFT code", "known_error": "In our r²SCAN tests on four faces of Fe and Ni, work functions were 0.25 to 1.0 eV too low, and Fe's mean surface energy matched measurement; other magnets' are untested."}, "notes": ["The slab was started in the crystal's magnetic order, and no other was tried at the face.", "The surface stress is rough: in our test on one face of a metal, it went from 0.8 to 1.9 N/m with the mesh and the thickness.", "The moments are sizes, for each element's outermost atoms, however deep those lie. Each is within a sphere whose radius is about 0.4 of its atom's shortest bond, so a change in that bond at the face changes the value by that alone.", "The cut leaves half of one plane on each side, and a face that ends in a whole plane can have very different values.", "The cut breaks 17.8 Ho–Fe (3.34 Å), 17.8 Ho–Ge (3.02 Å), 8.9 Fe–Fe (2.76 Å) and 8.9 Fe–Ge (2.45 Å) bonds per nm², for the two new faces together.", "The slab is bare and stoichiometric. A learned potential (PET-OMat) chose its cut and starting positions, from which r²SCAN relaxed it. A reconstruction may have been missed, and no other thickness was tried.", "The remaining notes are on the crystal's structure and ground state.", "Ho is calculated as trivalent, with its 4f electrons held in the core, so their moment and levels are left out. Its PAW file is pslibrary's, regenerated with an added f projector that was set by agreement with VASP.", "r²SCAN can give a metal moments that are too large, or that the real one lacks, and can choose the wrong order."], "structure": {"cell": {"a": 3.899, "c": 10.855}, "sites": [["Ho", "2a", 0, 0, 0], ["Fe", "4d", 0, 0.5, 0.25], ["Ge", "4e", 0, 0, 0.3864]], "relaxed_in": "r²SCAN", "starting_structure": "a calculated one from the Materials Project", "slab": {"atoms": 30, "thickness_A": 11.0, "surface_cell": {"a": 3.9, "b": 11.53, "gamma": 90.0}}}, "values": {"surface_energy_J_per_m2": 1.68, "work_function_eV": 3.45, "tensile_surface_stress_averaged_over_directions_N_per_m": -0.1, "outer_atoms_move_out_from_slab_middle_A": {"Ho": -0.36}, "moment_within_spheres_of_topmost_atoms_μB": {"Fe": 2.61}, "their_moment_within_spheres_in_the_crystal_μB": {"Fe": 2.76}}, "ground_state": {"method": "r²SCAN", "program": "our DFT code", "energy_above_hull_meV_per_atom": 0, "magnetic_order_without_4f_moments": "ferromagnetic"}, "notes_on_the_results": {"notes": ["Another cut of this face gives 1.68 J/m², as the mean of its two sides."]}, "run_times": {"this_property": ["The learned potential PET-OMat, first guess at the structure, which DFT may not use (5 atoms): 8 s on 4 vCPUs (Intel Xeon).", "The learned potential PET-OMat, screening and relaxations of candidate slabs, 3 runs (at most 96 atoms): from 32 s (1 face) to 2.1 min (12 faces) on 16 vCPUs (AMD EPYC), summing to 3.2 min.", "Our DFT code, r²SCAN relaxation in a fixed cell, 5 runs (spin-polarised, cell with vacuum): from 21 s (10 atoms, 100 k-points, 5 steps) to 2.2 min (30 atoms, 40 k-points, 5 steps) on 16 vCPUs (AMD EPYC), summing to 6.6 min.", "Our DFT code, r²SCAN single point, 7 runs (spin-polarised): from 18 s (5 atoms, 3,528 k-points) to 2.9 min (15 atoms, 196 k-points, cell with vacuum) on 16 vCPUs (AMD EPYC), summing to 9.7 min.", "Our DFT code, r²SCAN single point, 3 runs (spin-polarised): from 63 s (5 atoms, 2,352 k-points) to 2.4 min (5 atoms, 2,450 k-points) on 4 vCPUs (AMD EPYC), summing to 4.9 min.", "Together these used 5.5 vCPU-hours.", "These runs were for 5 cuts of its faces together."]}}